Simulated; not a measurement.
{"formula": "LaPt5Si3", "space_group": "Cmcm", "property": "relaxed structure and formation energy", "method": {"name": "r²SCAN", "program": "our DFT code", "known_error": "On alloys and other crystals with few anions or none in our tests, it missed measured formation enthalpies by 0.05 eV per atom and volumes by 1.5% on average. Its competing phases and elements may have used any of our builds. Put on one zero, their energies agreed within 0.13 meV per atom in nine of ten, but about one magnetic run in fifty ended in another state."}, "notes": ["A learned potential took the relaxation's first steps, and DFT finished it. No distortion of lower symmetry was looked for, except any that an order of spins or orbitals brings, so the crystal may be unstable against one.", "The values with spin–orbit coupling rest on a further run, with no atom moved. All the others leave it out. In our tests on six compounds, our DFT code and VASP differed by 0.01 eV per atom on average in the coupling's effect on the formation energy.", "The hull is built from a list of measured and predicted phases of these elements, in the same method. Most of those were relaxed by a learned potential and then loosely by DFT, which in a few left the potential's cell as it was.", "In our tests the cohesive energies of 22 transition metals missed by 0.4 eV per atom on average, and a compound carries its elements' errors in proportion.", "The states at the Fermi level are averaged over about 0.1 eV.", "A label such as Pt1 counts that element's sites, in the structure's order.", "The formation energy is relative to double hcp La, fcc Pt and diamond Si.", "Our list of phases has no other structure of this formula, so none was compared."], "structure": {"cell": {"a": 3.938, "b": 12.447, "c": 12.737}, "sites": [["La", "4c", 0, 0.1567, 0.25], ["Pt", "4a", 0, 0, 0], ["Pt", "8f", 0, 0.2087, 0.5812], ["Pt", "8f", 0, 0.4521, 0.1455], ["Si", "4c", 0, 0.8847, 0.25], ["Si", "8f", 0, 0.3857, 0.5372]], "relaxed_in": "r²SCAN", "before_relaxation": {"source": "a calculated one from the Alexandria database", "space_group": "Cmcm", "cell": {"a": 3.949, "b": 12.546, "c": 12.826}, "sites": [["La", "4c", 0, 0.1563, 0.25], ["Pt", "4a", 0, 0, 0], ["Pt", "8f", 0, 0.2085, 0.5817], ["Pt", "8f", 0, 0.4528, 0.1458], ["Si", "4c", 0, 0.8848, 0.25], ["Si", "8f", 0, 0.3853, 0.5375]]}}, "values": {"formation_energy_eV_per_atom": -0.968, "energy_above_hull_meV_per_atom": 67, "cohesive_energy_eV_per_atom": 6.12, "band_gap_eV": 0.0, "states_at_fermi_level_per_eV_per_atom": 0.3, "unenhanced_sommerfeld_coefficient_mJ_per_K2_per_mol_of_atoms": 0.71, "density_g_per_cm3": 12.75, "volume_Å3_per_atom": 17.34, "magnetic_order": "none", "formation_energy_with_spin_orbit_eV_per_atom": -0.941, "band_gap_with_spin_orbit_eV": 0.0, "states_at_fermi_level_with_spin_orbit_per_eV_per_atom": 0.3, "dimensions_of_bonding": 3, "is_polar": false, "nearest_neighbours_Å": {"Pt–Si": 2.27, "La–Pt": 3.36}, "neighbours": {"La": "12 Pt at 3.36 to 3.91 Å, 7 Si (5 at 3.39 and 2 at 3.45 Å) and 2 La at 3.94 Å", "Pt1": "4 Si at 2.47 Å, 6 Pt (4 at 2.77 and 2 at 2.80 Å) and 2 La at 3.73 Å [2 more Si at 3.49 Å]", "Pt2": "4 Si (1 at 2.27, 1 at 2.44 and 2 at 2.74 Å, the nearest two 133° apart), 5 Pt (1 at 2.80, 2 at 2.92 and 2 at 3.04 Å) and 2 La at 3.36 Å", "Pt3": "4 Si (1 at 2.44, 1 at 2.47 and 2 at 2.52 Å), 5 Pt (1 at 2.66, 2 at 2.77 and 2 at 2.92 Å) and 2 La at 3.48 Å", "Si1": "6 Pt (2 at 2.44 and 4 at 2.52 Å) and 3 La (1 at 3.39 and 2 at 3.45 Å)", "Si2": "7 Pt at 2.27 to 2.74 Å, 1 Si at 3.00 Å and 2 La at 3.39 Å"}, "lowest_mixture_of_other_formulas": [{"formula": "La3Pt23Si11", "space_group": "Fm-3m", "share_of_atoms": 0.685, "formation_energy_eV_per_atom": -0.992, "structure_is_by_analogy": true}, {"formula": "LaPt2Si2", "space_group": "P4/nmm", "share_of_atoms": 0.278, "formation_energy_eV_per_atom": -1.189, "structure_is_from": "the Materials Project"}, {"formula": "PtSi", "space_group": "Pnma", "share_of_atoms": 0.037, "formation_energy_eV_per_atom": -0.69, "structure_is_from": "the Materials Project"}], "energy_above_that_mixture_meV_per_atom": 67}, "notes_on_the_results": {"notes": ["The relaxed crystal is itself among the listed phases, one from Alexandria.", "No lower state came from starting with parallel spins."]}, "run_times": {"relaxation_and_ground_state": ["The learned potential PET-MAD, first guess at the structure, which DFT may not use (18 atoms): 18 s on 4 vCPUs (AMD EPYC).", "Our DFT code, r²SCAN single point, 2 runs (18 atoms): 14 s (96 k-points, light settings) and 20 s (40 k-points, spin-polarised) on 4 vCPUs (AMD EPYC).", "Our DFT code, r²SCAN single point, 3 runs (18 atoms): from 8 s (96 k-points, spin-polarised, light settings) to 17 s (324 k-points) on 16 vCPUs (AMD EPYC), summing to 39 s.", "Our DFT code, r²SCAN relaxation, 2 runs (18 atoms): 16 s (324 k-points, 4 steps) and 27 s (180 k-points, 7 steps) on 16 vCPUs (AMD EPYC).", "Our DFT code, r²SCAN single point with band energies (18 atoms, 180 k-points, bands at 150 k-points): 24 s on 16 vCPUs (AMD EPYC).", "Our DFT code, r²SCAN single point with density of states (18 atoms, 96 k-points, 768-point k-mesh for the density of states): 21 s on 16 vCPUs (AMD EPYC).", "Our DFT code, r²SCAN+SOC single point with density of states (18 atoms, 96 k-points, 768-point k-mesh for the density of states): 58 s on 16 vCPUs (AMD EPYC).", "Together these used 53 vCPU-minutes."]}}